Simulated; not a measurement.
{"material": "amorphous Zr₀.₇Lu₀.₃O₁.₈₅ on GaN", "family": "amorphous insulators on GaN and silicon carbide", "design": {"channel": "GaN", "host": "Zr", "guest": "Lu", "share": 0.3, "nitrogen": 0}, "what": "one cell of amorphous Zr₀.₇Lu₀.₃O₁.₈₅", "formula": "Lu10Zr24O63", "method": "Quenched from the melt with the learned potential PET-MAD, which also gave the vibrations, and relaxed with its cell in r²SCAN (our DFT code). The gap with vibrations is from one snapshot, so its difference from the gap at rest is noisy. A gap is at Γ. It passes over one filled level for every 20 anions, and up to as many empty ones that are spread over fewer than ten atoms. The optical permittivity is from r²SCAN in VASP.", "check_against_measurements": {"summary": "Barriers for holes were compared with 18 photoemission values from three groups, mostly of simple oxides on GaN. A change of insulator within one group's values was 0.63 eV off, against 1.03 eV for predicting no change, but among the metal oxides alone it was hardly better than predicting no change. Barriers for electrons failed the same check (1.6 eV off, no better than no change), and oxynitrides, the interface's own dipole and the other properties are unchecked.", "properties": {"barrier for holes": {"bar": "missed, with an error in a change of 0.63 eV, where 0.5 was allowed and predicting no change gives 1.03", "least_change_taken_as_resolved": "0.65 eV"}}, "failed": {"barrier for electrons": "an error in a change of 1.63 eV, against a bar of 0.50 and 1.60 for predicting no change"}}, "known_limit": "Against 12 measured cases on GaN and SiC, ten of this method's conduction edges were within about 0.8 eV, as often high as low. MgO's was about 3 eV too low, and that of an oxide of Al and Ti 1.5 eV too high. So a change in the barrier for electrons between insulators was no better than predicting none.", "caveats": ["By our own rule, a cell is partly crystallised if its cations' strongest Bragg peak is over half a perfect crystal's. Glassy ones have 0.15 to 0.4 of it, and some lie between.", "The hybrid's gaps of these glasses can miss those of real films by about 2 eV either way. Silica's is 9.9 eV against a measured 8.9 (Afanas'ev and Stesmans, 2000), and MgO's barriers on GaN are 2.3 eV for holes and 0.1 for electrons, against a measured 1.2 and 2.8 (Supardan and colleagues, 2019)."], "quench_ps": 13.8, "partly_crystallised": false, "density_g_cm3": 6.05, "optical_permittivity_zz": 3.996, "gap_ev": {"r2scan": 4.173, "hse06": 5.276, "dielectric_dependent_pbe0": 6.042, "dielectric_dependent_pbe0_with_vibrations": 5.721}, "cations": {"Lu": {"anions_around": 6.7, "median_bond_angstrom": 2.264}, "Zr": {"anions_around": 6.333, "median_bond_angstrom": 2.123}}, "largest_force_left_ev_angstrom": 0.056, "structure_from_learned_potential": {"lattice_angstrom": [[11.045, 0.0, 0.0], [0.0, 11.045, 0.0], [0.0, 0.0, 11.045]], "sites_fractional": [["Lu", 0.672, 0.5143, 0.0274], ["O", 0.1518, 0.4662, 0.0905], ["O", 0.5511, 0.4279, 0.4348], ["O", 0.6604, 0.0814, 0.0898], ["Zr", 0.2728, 0.1271, 0.4006], ["Zr", 0.3022, 0.8475, 0.9603], ["Zr", 0.3618, 0.5964, 0.8582], ["Zr", 0.703, 0.7082, 0.2458], ["O", 0.9716, 0.9481, 0.0337], ["O", 0.2018, 0.5193, 0.821], ["O", 0.6626, 0.3366, 0.1068], ["Zr", 0.5567, 0.036, 0.7418], ["O", 0.1862, 0.0044, 0.2991], ["O", 0.449, 0.6733, 0.7007], ["O", 0.2811, 0.6842, 0.251], ["Zr", 0.8104, 0.4579, 0.7164], ["Zr", 0.0392, 0.9103, 0.2032], ["O", 0.5262, 0.7968, 0.2347], ["Lu", 0.5376, 0.342, 0.2526], ["O", 0.5886, 0.5565, 0.208], ["O", 0.3776, 0.2694, 0.4575], ["O", 0.9385, 0.0024, 0.3276], ["O", 0.5856, 0.6787, 0.4643], ["O", 0.9197, 0.7839, 0.8125], ["Zr", 0.8818, 0.7481, 0.0088], ["Lu", 0.3349, 0.8714, 0.2592], ["O", 0.4414, 0.1783, 0.6789], ["O", 0.7244, 0.6741, 0.9132], ["Zr", 0.2884, 0.744, 0.6055], ["Lu", 0.0127, 0.6428, 0.4452], ["Lu", 0.8452, 0.9314, 0.7178], ["O", 0.9908, 0.739, 0.1765], ["O", 0.1417, 0.1861, 0.781], ["O", 0.3973, 0.9649, 0.0896], ["Lu", 0.2442, 0.3481, 0.7564], ["Lu", 0.7686, 0.0606, 0.4074], ["O", 0.054, 0.6791, 0.9666], ["Zr", 0.522, 0.5275, 0.5836], ["O", 0.9126, 0.2068, 0.0113], ["O", 0.6703, 0.9233, 0.8541], ["Zr", 0.5482, 0.2427, 0.5225], ["O", 0.4802, 0.775, 0.925], ["O", 0.6407, 0.2088, 0.3674], ["O", 0.2979, 0.6631, 0.013], ["O", 0.9145, 0.8296, 0.5598], ["Zr", 0.0442, 0.9435, 0.4835], ["Zr", 0.3435, 0.1279, 0.0056], ["O", 0.8077, 0.6127, 0.1181], ["O", 0.3521, 0.4373, 0.2728], ["O", 0.3481, 0.56, 0.5039], ["O", 0.8266, 0.6655, 0.3735], ["O", 0.4168, 0.0145, 0.8635], ["Zr", 0.2322, 0.3334, 0.1682], ["O", 0.7533, 0.8357, 0.1226], ["Zr", 0.6106, 0.746, 0.7984], ["Zr", 0.5287, 0.8879, 0.481], ["O", 0.9083, 0.0676, 0.5551], ["O", 0.1954, 0.8486, 0.113], ["O", 0.1142, 0.5148, 0.3536], ["O", 0.1798, 0.8944, 0.611], ["O", 0.1565, 0.1046, 0.5398], ["O", 0.1758, 0.1868, 0.0527], ["O", 0.4254, 0.0179, 0.3914], ["O", 0.8863, 0.5842, 0.5934], ["O", 0.9467, 0.5048, 0.8183], ["Zr", 0.5347, 0.3385, 0.8181], ["O", 0.4101, 0.4389, 0.7127], ["Lu", 0.5893, 0.9125, 0.0561], ["Lu", 0.4385, 0.6159, 0.3241], ["O", 0.0876, 0.8073, 0.3773], ["Zr", 0.0114, 0.1988, 0.643], ["O", 0.7159, 0.3901, 0.873], ["Zr", 0.1515, 0.6416, 0.1314], ["O", 0.1319, 0.6497, 0.6067], ["O", 0.4329, 0.9223, 0.6443], ["O", 0.2531, 0.7591, 0.798], ["Zr", 0.2342, 0.4219, 0.4425], ["O", 0.6208, 0.3642, 0.6485], ["O", 0.1761, 0.2691, 0.3276], ["Zr", 0.7346, 0.2111, 0.0009], ["O", 0.5051, 0.4981, 0.9215], ["O", 0.3742, 0.2736, 0.8973], ["O", 0.697, 0.884, 0.401], ["O", 0.375, 0.7907, 0.4456], ["O", 0.8798, 0.3144, 0.6371], ["O", 0.633, 0.0723, 0.5687], ["Lu", 0.2713, 0.0327, 0.7175], ["O", 0.624, 0.1745, 0.8491], ["O", 0.9395, 0.0833, 0.7869], ["Zr", 0.7618, 0.7119, 0.5371], ["O", 0.2013, 0.9965, 0.9058], ["O", 0.6735, 0.5991, 0.6777], ["Zr", 0.0517, 0.644, 0.7847], ["O", 0.6695, 0.8433, 0.6427], ["O", 0.1453, 0.3472, 0.5889], ["Zr", 0.0364, 0.098, 0.9431], ["O", 0.3941, 0.231, 0.1526]]}, "structure_after_r2scan": {"lattice_angstrom": [[10.86, -0.088, 0.071], [-0.088, 11.222, 0.013], [0.071, 0.013, 11.143]], "sites_fractional": [["Lu", 0.6721, 0.5161, 0.0262], ["O", 0.152, 0.4656, 0.0988], ["O", 0.5531, 0.4255, 0.4392], ["O", 0.6475, 0.0826, 0.0732], ["Zr", 0.2733, 0.1256, 0.3964], ["Zr", 0.2983, 0.8499, 0.9594], ["Zr", 0.3601, 0.5986, 0.8585], ["Zr", 0.7034, 0.7084, 0.2423], ["O", 0.9739, 0.9467, 0.038], ["O", 0.1992, 0.5184, 0.8249], ["O", 0.6618, 0.3382, 0.1042], ["Zr", 0.5579, 0.0435, 0.7456], ["O", 0.1887, 0.004, 0.296], ["O", 0.4464, 0.6737, 0.6994], ["O", 0.2766, 0.6822, 0.2535], ["Zr", 0.8106, 0.4579, 0.707], ["Zr", 0.0389, 0.907, 0.2065], ["O", 0.525, 0.7897, 0.2243], ["Lu", 0.5404, 0.3439, 0.2574], ["O", 0.5895, 0.5513, 0.2095], ["O", 0.3816, 0.2658, 0.4504], ["O", 0.9398, 0.9981, 0.3327], ["O", 0.5871, 0.6719, 0.4605], ["O", 0.9255, 0.7881, 0.816], ["Zr", 0.8834, 0.7539, 0.0091], ["Lu", 0.3362, 0.8679, 0.2598], ["O", 0.437, 0.1775, 0.6756], ["O", 0.7179, 0.6867, 0.9176], ["Zr", 0.288, 0.7466, 0.6069], ["Lu", 0.0148, 0.6429, 0.4432], ["Lu", 0.8468, 0.9268, 0.7176], ["O", 0.9914, 0.7384, 0.1784], ["O", 0.1417, 0.1839, 0.784], ["O", 0.3976, 0.9642, 0.0891], ["Lu", 0.2423, 0.3482, 0.763], ["Lu", 0.77, 0.062, 0.4119], ["O", 0.054, 0.6789, 0.9698], ["Zr", 0.5213, 0.5277, 0.5825], ["O", 0.9124, 0.2027, 0.0125], ["O", 0.6721, 0.9271, 0.8452], ["Zr", 0.5486, 0.2442, 0.5241], ["O", 0.4765, 0.7827, 0.918], ["O", 0.6451, 0.2106, 0.371], ["O", 0.2984, 0.6659, 0.0119], ["O", 0.918, 0.8231, 0.5613], ["Zr", 0.0456, 0.9402, 0.4849], ["Zr", 0.3518, 0.1295, 0.0113], ["O", 0.8074, 0.6177, 0.1148], ["O", 0.352, 0.4347, 0.2743], ["O", 0.3476, 0.5562, 0.5031], ["O", 0.8304, 0.6799, 0.3675], ["O", 0.4165, 0.0206, 0.8653], ["Zr", 0.2309, 0.3312, 0.17], ["O", 0.7565, 0.8396, 0.1245], ["Zr", 0.6092, 0.7488, 0.7937], ["Zr", 0.5273, 0.8955, 0.4873], ["O", 0.9077, 0.0611, 0.5597], ["O", 0.1965, 0.8459, 0.1143], ["O", 0.1094, 0.5048, 0.3653], ["O", 0.1818, 0.8951, 0.6128], ["O", 0.1568, 0.1017, 0.538], ["O", 0.1793, 0.1834, 0.0525], ["O", 0.4257, 0.0161, 0.3935], ["O", 0.8749, 0.5708, 0.5707], ["O", 0.9409, 0.5195, 0.8075], ["Zr", 0.5362, 0.3454, 0.8188], ["O", 0.4097, 0.4399, 0.715], ["Lu", 0.5901, 0.9067, 0.0514], ["Lu", 0.4362, 0.613, 0.323], ["O", 0.0928, 0.8094, 0.3773], ["Zr", 0.0118, 0.1926, 0.6461], ["O", 0.7169, 0.3952, 0.8719], ["Zr", 0.1509, 0.6413, 0.1292], ["O", 0.1287, 0.6533, 0.6078], ["O", 0.4348, 0.9213, 0.6516], ["O", 0.2468, 0.7553, 0.7992], ["Zr", 0.2342, 0.4156, 0.4447], ["O", 0.6232, 0.3664, 0.6486], ["O", 0.1739, 0.266, 0.3277], ["Zr", 0.733, 0.215, 0.9977], ["O", 0.5037, 0.5031, 0.9209], ["O", 0.3766, 0.2747, 0.8999], ["O", 0.6918, 0.8898, 0.4008], ["O", 0.3774, 0.7903, 0.4475], ["O", 0.8847, 0.31, 0.6447], ["O", 0.6313, 0.072, 0.5695], ["Lu", 0.2716, 0.0355, 0.7173], ["O", 0.6253, 0.1825, 0.844], ["O", 0.9369, 0.0796, 0.7896], ["Zr", 0.7597, 0.7093, 0.5322], ["O", 0.1957, 0.9895, 0.8999], ["O", 0.6722, 0.6009, 0.6806], ["Zr", 0.0579, 0.653, 0.7891], ["O", 0.6733, 0.8387, 0.6388], ["O", 0.1517, 0.3393, 0.5935], ["Zr", 0.0368, 0.0944, 0.9434], ["O", 0.3964, 0.231, 0.1571]]}, "run_times": ["r²SCAN and HSE06 on the channel's crystal in our DFT code (4 atoms): 11 s on 16 vCPUs (Intel Xeon).", "melt, quench and vibrations of the glass with PET-MAD, 6 runs (97 atoms): 1,936 to 2,027 s each on 4 vCPUs (AMD EPYC).", "r²SCAN relaxation of the glass in our DFT code, 6 runs (97 atoms): 131 to 505 s each on 16 vCPUs (AMD EPYC, Intel Xeon).", "levels of the glass in our DFT code, once with HSE06 and twice with dielectric-dependent PBE0, 6 runs (97 atoms): 249 to 552 s each on 16 vCPUs (AMD EPYC, Intel Xeon).", "melt and quench of the insulator on the channel with PET-MAD, 10 runs (291 atoms): 719 to 1,577 s each on 16 vCPUs (AMD EPYC, Intel Xeon).", "r²SCAN relaxation of the stack in our DFT code, 10 runs (381 atoms): 461 to 874 s each on 16 vCPUs (AMD EPYC, Intel Xeon)."]}